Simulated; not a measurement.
{"step": "C–H → bare C + H on a nearby anion", "site": "a dangling bond on C, backed by three Si", "place": "0.8 Å into the 4H-SiC from interface 2, the C face, (000-1), of 4H-SiC under SiO₂", "stack": "SiO₂ on the polar faces of 4H-SiC", "series": ["H that leaves one passivated site, to end on a nearby anion (at H187, a dangling bond on C, backed by three Si) in a stack of SiO₂ on the polar faces of 4H-SiC, by the charge", "the step X–H → bare X + H on a nearby anion (X is the site's own atom), at the dangling bonds in a stack of SiO₂ on the polar faces of 4H-SiC"], "model": "The clean cell has 282 atoms and is 11.1 × 11.1 Å in the plane. It repeats 15 Å of 4H-SiC and 11 Å of amorphous SiO₂, with no vacuum. In the plane the 4H-SiC has r²SCAN's lattice constant (a = 3.078 Å). The film is one small, fully bonded network of about 2.2 g/cm³, which stands in for the glass. Interface 1 has 11 Si–O bonds to the film, with one C adatom on three Si. Interface 2 has eight C–Si and three C–O bonds to the film. The cell is one of 48 networks that were annealed by switching bonds under a model of springs, with eight H atoms on chosen sorts of site. The learned potential PET-MAD relaxed the lowest, and r²SCAN chose among eight for a low energy, a clean gap, a small field in the channel and a usual density. The cell was aged until 47 anneals and pushes with PET-MAD proposed nothing that r²SCAN put 0.01 eV lower. r²SCAN then relaxed its atoms and its period. A real interface has many local structures, and this is only one.", "method": "Plane-wave PAW DFT in our DFT code, with waves that fade out about a cutoff of 510 eV and end at 561, the one k-point (¼, ¼, ¼) and 0.01 eV of Gaussian smearing. A model of springs sketched routes for this step, with its possible partners and the sides from which they meet. A learned potential followed those, and proposed 3 routes. The meta-GGA r²SCAN took a single point at each one's top, and relaxed the ends of the lowest 2, with all atoms free in a fixed lattice. It ran a climbing-image nudged elastic band of five inner images on 2 of them, and the one with about the lowest top is given, with a preference for the named bonds and for low ends. The screened hybrid HSE06 then relaxed that route's ends and band again. The values in the double range-separated hybrid HISS are single points on HSE06's structures. The values in the GGA RPBE are single points on r²SCAN's structures. The periodic images of each stage's fitted dipole are removed by this study's own model of layered dielectrics. Every functional's start, top and end were solved with a search for lower electronic states. This is one step at one site of one model, and another mechanism can be lower. The energies have no vibrations, tunnelling or temperature.", "known_errors": "Against 10 measured activation energies of H₂'s reaction with dangling bonds and of the H's loss, with zero-point terms, HSE06 was 0.35 eV off on average (16% of their size). That missed our marks, but beat predicting no change between like cases. The others' mean misses were: HISS 0.36 eV (17%), r²SCAN 0.39 eV (18%). At the Si and Ge of a channel, its barriers counted from H₂ in the gas were on average 0.33 eV too low (21%), and its energies to free an H atom 0.48 eV too high (18%). Some of the measured barriers count from H₂ dissolved in the oxide, which could move that first error by 0.1 eV (6%) either way. Those are all in Si, SiGe, SiC or SiO₂, and no other material's, passivant's or step's energy was checked. In 162 cases drawn at random, a wider search from another seed found a top over 0.1 eV lower in r²SCAN for 11, by up to 1.05 eV (65% of its barrier). In 124 cases, VASP's r²SCAN barrier on the same structures differed by 0.01 eV on average (0.9%).", "conventions": "The reaction energy is the end's less the start's. Each is this route's own local minimum, with the reactants or the products side by side, and their lowest form can lie well under it. Atoms keep their numbers in the clean stack, but for added ones and the site's own H, which follow those, and z runs across the layers. Each near atom is given in one periodic image, so a bond may cross the cell's edge. An IAO charge is an atom's charge in our DFT code's intrinsic atomic orbitals.", "bonds_in_HSE06": {"broken": ["C2–H283"], "formed": ["O256–H283"]}, "barrier_eV": {"HSE06": 2.71, "HISS": 2.92, "r²SCAN": 2.66, "RPBE": 2.55}, "reverse_barrier_eV": {"HSE06": 0.13, "HISS": 0.22, "r²SCAN": 0.12, "RPBE": 0.06}, "reaction_energy_eV": {"HSE06": 2.58, "HISS": 2.7, "r²SCAN": 2.54, "RPBE": 2.49}, "agreement_of_the_functionals": {"spread_of_the_barrier": "0.37 eV, or 14% of HSE06's barrier", "all_give_the_reaction_energy_one_sign": true}, "paths": {"HSE06": {"distance_along_it_angstrom": [0.0, 0.38, 0.82, 1.26, 1.65, 2.01, 2.29], "uncorrected_energy_eV": [0.0, 0.11, 0.62, 1.87, 2.72, 2.61, 2.59], "lengths_angstrom": {"C2–H283": [1.1, 1.1, 1.12, 1.35, 1.79, 2.17, 2.38], "O256–H283": [2.9, 2.56, 2.1, 1.59, 1.16, 1.02, 1.0]}}, "r²SCAN": {"distance_along_it_angstrom": [0.0, 0.39, 0.8, 1.24, 1.65, 1.98, 2.28], "uncorrected_energy_eV": [0.0, 0.12, 0.6, 1.84, 2.66, 2.58, 2.54], "lengths_angstrom": {"C2–H283": [1.1, 1.1, 1.13, 1.37, 1.82, 2.17, 2.4], "O256–H283": [2.89, 2.53, 2.11, 1.61, 1.16, 1.03, 1.0]}}}, "hydrogen's_vibrations_in_r²SCAN": {"moving_atoms_with_all_others_held": ["H283"], "harmonic_modes_per_cm": {"start": [926, 954, 2912], "top": ["892i", 1164, 1545], "end": [716, 1218, 3037]}, "zero_point_energy_to_add_eV": {"barrier": {"H": -0.129, "D": -0.091}, "reverse_barrier": {"H": -0.14, "D": -0.099}, "reaction_energy": {"H": 0.011, "D": 0.008}}}, "rates": {"about": "Estimates as (kT/h) exp(−barrier/kT), with any zero-point term above, and with no entropy or tunnelling. They are for atoms that already lie as at that end, so the supply of a reactant isn't in them. A barrier under 0.15 eV has none, nor has a path with no top between its ends, or an end that is held or that lies over a dip. The isotope ratio is from the harmonic partition functions of the modes above. An error of 0.1 eV is a factor of 18 at 125 °C, and of 6 at 400 °C.", "forward at 125 °C": {"log10_per_second": {"HSE06": -19.8, "HISS": -22.4, "r²SCAN": -19.1, "RPBE": -17.7}, "spread_in_decades": 4.7, "rate_over_that_with_D_for_every_moving_H": 3.2}, "forward at 400 °C": {"log10_per_second": {"HSE06": -6.2, "HISS": -7.7, "r²SCAN": -5.8, "RPBE": -5.0}, "spread_in_decades": 2.7, "rate_over_that_with_D_for_every_moving_H": 2.1}}, "electrons_in_HSE06": {"gap of 4H-SiC, eV": 3.13, "start": {"iao_charges": {"H283": 0.21, "C2": -0.99, "O256": -0.67}}, "top": {"iao_charges": {"H283": 0.34, "C2": -1.12, "O256": -0.54}, "localised orbitals over the valence edge of 4H-SiC": [{"eV": 0.11, "spin": "both", "filling": 1.0, "largest_shares": {"C2": 0.37, "H283": 0.07}}]}, "end": {"iao_charges": {"H283": 0.41, "C2": -1.19, "O256": -0.52}, "localised orbitals over the valence edge of 4H-SiC": [{"eV": 0.58, "spin": "both", "filling": 1.0, "largest_shares": {"C2": 0.5}}]}}, "ends_in_HSE06": {"start": [{"atom": "H283", "bonds_angstrom": {"C2": 1.097}}, {"atom": "C2", "bonds_angstrom": {"H283": 1.097, "Si17": 1.861, "Si19": 1.876, "Si16": 1.877}, "bond_angles_degrees": [106.2, 108.5, 108.6, 108.8, 112.2, 112.4]}, {"atom": "O256", "bonds_angstrom": {"C3": 1.456, "Si214": 1.641}, "bond_angles_degrees": [127.8]}], "end": [{"atom": "H283", "bonds_angstrom": {"O256": 0.995}}, {"atom": "C2", "bonds_angstrom": {"Si17": 1.794, "Si19": 1.819, "Si16": 1.827}, "bond_angles_degrees": [106.3, 110.7, 112.5]}, {"atom": "O256", "bonds_angstrom": {"H283": 0.995, "C3": 1.545, "Si214": 1.774}, "bond_angles_degrees": [105.0, 117.6, 123.7]}]}, "near_atoms_in_HSE06_angstrom": {"start": {"H283": [0.54, -1.3, 0.19], "O256": [-0.55, 1.36, -0.17], "C2": [0.63, -1.31, 1.28], "C3": [-0.29, 1.61, 1.24], "Si17": [-0.65, -0.11, 1.91], "Si214": [-1.95, 1.57, -0.99], "C13": [-2.34, -0.64, 1.31], "Si19": [2.37, -0.79, 1.75], "O260": [-0.04, -0.09, -3.0], "O242": [-2.72, 0.15, -1.35], "O275": [2.09, 1.18, -1.97], "Si20": [1.49, 2.16, 1.69], "O246": [-1.79, -2.28, -1.14], "Si16": [0.2, -3.03, 1.9], "O261": [-1.57, 2.48, -2.26], "O266": [2.18, -2.72, -1.1], "O271": [-2.99, 2.46, -0.11], "Si18": [-1.49, 2.9, 1.95], "C32": [-0.64, -0.08, 3.78], "O273": [0.7, 3.61, -1.43], "Si206": [1.47, -4.07, -0.56], "C34": [2.36, -0.79, 3.68], "C11": [1.48, -4.22, 1.28], "C31": [0.21, -3.02, 3.78]}, "top, those over 0.1 Å from the start": {"H283": [0.0, 0.0, 0.0], "O256": [-0.43, 1.06, -0.15], "C2": [0.57, -1.21, 1.19], "Si214": [-1.91, 1.46, -1.01], "Si16": [0.19, -2.92, 1.82], "O261": [-1.47, 2.39, -2.22], "O271": [-2.83, 2.41, -0.09]}, "end, those over 0.1 Å from the start": {"H283": [-0.05, 0.37, -0.34], "O256": [-0.5, 1.25, -0.21], "Si214": [-2.02, 1.54, -1.07]}}, "other_routes_in_r²SCAN": ["Its top lies 0.14 eV over the given one's."], "in_a_second_code_eV": {"about": "r²SCAN single points on the same structures, over the start and uncorrected.", "VASP 6.6.1": {"top": 2.66, "end": 2.55}, "our DFT code": {"top": 2.66, "end": 2.54}}, "run_times": ["r²SCAN relaxation in our DFT code (282 atoms): 48 s on 16 vCPUs (AMD EPYC).", "r²SCAN single point with a search for lower states in our DFT code, 4 runs (282 atoms): 100 to 270 s each on 16 vCPUs (AMD EPYC, AMD EPYC 9755, Intel Xeon).", "searches for saddles and their ends with a learned potential, and not DFT (282 atoms): 17 s on one shared H100.", "r²SCAN single point in our DFT code, 3 runs (282 atoms): 33 to 52 s each on 16 vCPUs (AMD EPYC, Intel Xeon).", "r²SCAN relaxation of a reaction's end in our DFT code, 4 runs (282 atoms): 52 to 244 s each on 16 vCPUs (AMD EPYC, AMD EPYC 9755, Intel Xeon).", "r²SCAN elastic band in our DFT code, 2 runs (282 atoms): 652 to 726 s each on 16 vCPUs (Intel Xeon).", "HSE06 relaxation in our DFT code (282 atoms): 221 s on 16 vCPUs (AMD EPYC).", "HSE06 single point with a search for lower states in our DFT code (282 atoms): 29 s on one H200.", "HSE06 relaxation of a reaction's end in our DFT code, 2 runs (282 atoms): 166 to 322 s each on 16 vCPUs (AMD EPYC, Intel Xeon).", "HSE06 elastic band in our DFT code (282 atoms): 2,258 s on 32 vCPUs (Intel Xeon).", "HSE06 single point with a search for lower states in our DFT code, 3 runs (282 atoms): 30 to 31 s each on one H100.", "HISS single point with a search for lower states in our DFT code, 3 runs (282 atoms): 45 to 54 s each on one H100.", "HISS single point with a search for lower states in our DFT code (282 atoms): 53 s on one H200.", "RPBE single point with a search for lower states in our DFT code, 4 runs (282 atoms): 92 to 218 s each on 16 vCPUs (AMD EPYC, Intel Xeon).", "r²SCAN displacements of hydrogen in our DFT code, 3 runs (282 atoms): 185 to 245 s each on 16 vCPUs (Intel Xeon)."]}